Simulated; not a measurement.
{"formula": "Rb2CuBr2Cl2", "space_group": "Cmce", "property": "Bader charges", "method": {"name": "r²SCAN+U+rVV10 (U = 3 eV on Cu), with Bader's analysis of the density", "program": "our DFT code", "known_error": "In our tests on over 100 crystals, our DFT code's and VASP's mean charges of an element differed by 0.01 e in the median, and by about 0.3 e at most, in perchlorates, where our DFT code's match a calculation with all the electrons."}, "notes": ["A Bader charge is not an oxidation state: in a salt it's usually smaller, and in an alloy it also counts how the atoms share the space.", "Our own script averages the atoms' charges, and gives any maximum of the density on a bond between two like atoms of a non-metal or metalloid to those atoms.", "The remaining notes are on the crystal's structure and ground state.", "In our tests on five chlorides and bromides, the gap in r²SCAN with a U was up to 1.5 eV too narrow.", "r²SCAN+U+rVV10 can choose the wrong magnetic order, or give one to a crystal that really has none."], "values": {"mean_charges_e": {"Rb": 0.86, "Cu": 0.93, "Br": -0.65, "Cl": -0.67}, "mean_basin_volumes_Å3": {"Rb": 27.7, "Cu": 11.3, "Br": 41.8, "Cl": 26.7}}, "structure": {"cell": {"a": 16.241, "b": 7.136, "c": 7.137}, "sites": [["Rb", "8d", 0.3659, 0, 0], ["Cu", "4a", 0, 0, 0], ["Br", "8d", 0.1556, 0, 0], ["Cl", "8f", 0, 0.2235, 0.2234]], "relaxed_in": "r²SCAN+U+rVV10 (U = 3 eV on Cu)", "starting_structure": "a measured one from the Crystallography Open Database"}, "ground_state": {"method": "r²SCAN+U+rVV10", "program": "our DFT code", "energy_above_hull_meV_per_atom": 0, "magnetic_order": "antiferromagnetic"}, "run_times": {"this_property": ["Our DFT code, r²SCAN+U+rVV10 single point with Bader charges (28 atoms, 60 k-points, spin-polarised): 66 s on 16 vCPUs (AMD EPYC)."]}}